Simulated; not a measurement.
{"formula": "Tl2U2O7", "space_group": "Imma", "property": "relaxed structure and formation energy", "method": {"name": "r²SCAN", "program": "dft", "known_error": "On compounds of Pa to Cm in our tests, with or without rVV10, it missed over 50 measured formation enthalpies by 0.07 to 0.08 eV per atom and 147 volumes by 2.2% on average. Its competing phases and elements may have used any of our builds. Put on one zero, their energies agreed within 0.13 meV per atom in nine of ten, but about one magnetic run in fifty ended in another state."}, "notes": ["A learned potential took the relaxation's first steps, and DFT finished it. No distortion of lower symmetry was looked for, except any that an order of spins or orbitals brings, so the crystal may be unstable against one.", "The values with spin–orbit coupling rest on a further run, with no atom moved. All the others leave it out. With Pa to Cm we haven't tested the coupling's effect on the formation energy against measurement, and it can differ much between functionals and between programs.", "The hull is built from a list of measured and predicted phases of these elements, in the same method. Most of those were relaxed by a learned potential and then loosely by DFT, which in a few left the potential's cell as it was.", "In our tests the cohesive energies of Th to Cm missed by up to 1 eV per atom.", "Without spin–orbit coupling, which lowers free atoms of Tl, Pb, Bi and Po, the cohesive energy is too high.", "A label such as Tl1 counts that element's sites, in the structure's order.", "The formation energy is relative to hcp Tl, α-U and O₂ molecules.", "Uranium has no stable isotope, so this crystal is radioactive.", "Where empty 5f levels set the gap, that in r²SCAN can be far narrower than a hybrid functional's, and we haven't tested it against measurement.", "With spin–orbit coupling a gap in r²SCAN is usually too narrow, so it needn't be nearer the real one than the gap without."], "values": {"formation_energy_eV_per_atom": -2.669, "energy_above_hull_meV_per_atom": 0, "cohesive_energy_eV_per_atom": 5.85, "band_gap_eV": 1.9, "gap_is_direct": false, "least_direct_gap_eV": 1.99, "density_g_per_cm3": 8.55, "volume_Å3_per_atom": 17.61, "magnetic_order": "none", "formation_energy_with_spin_orbit_eV_per_atom": -2.674, "band_gap_with_spin_orbit_eV": 1.56, "least_direct_gap_with_spin_orbit_eV": 1.69, "dimensions_of_bonding": 3, "is_polar": false, "nearest_neighbours_Å": {"U–O": 1.87, "Tl–O": 2.75}, "neighbours": {"Tl1": "8 O (2 at 2.75, 4 at 2.91 and 2 at 3.17 Å) [TlO₈ hexagonal bipyramid]", "Tl2": "8 O (4 at 2.82 and 4 at 3.21 Å)", "U1": "6 O (2 at 1.87 and 4 at 2.22 Å, the nearest two 180° apart) [UO₆ octahedron, uneven bonds]", "U2": "6 O (4 at 2.06 and 2 at 2.14 Å) [UO₆ octahedron]", "O1 and O3": "2 U at 2.06 to 2.22 Å (143 to 145° apart) and 2 Tl at 2.91 to 3.21 Å", "O2": "1 U at 1.87 Å and 3 Tl (1 at 2.75 and 2 at 2.82 Å)"}, "lowest_mixture_of_other_formulas": [{"formula": "Tl2UO4", "space_group": "Cmce", "share_of_atoms": 0.636, "formation_energy_eV_per_atom": -2.272, "structure_is_from": "our own calculations"}, {"formula": "UO3", "space_group": "I4/mmm", "share_of_atoms": 0.364, "formation_energy_eV_per_atom": -3.24, "structure_is_from": "our own calculations"}], "energy_above_that_mixture_meV_per_atom": -45}, "structure": {"cell": {"a": 8.161, "b": 11.226, "c": 8.456}, "sites": [["Tl", "4a", 0, 0, 0], ["Tl", "4c", 0.25, 0.25, 0.25], ["U", "4b", 0, 0, 0.5], ["U", "4d", 0.25, 0.25, 0.75], ["O", "4e", 0, 0.25, 0.8268], ["O", "8h", 0, 0.0815, 0.3071], ["O", "16j", 0.1967, 0.1211, 0.5843]], "relaxed_in": "r²SCAN", "before_relaxation": {"source": "a guess, made by putting other elements into another crystal's structure, and relaxing or resizing it with learned potentials", "space_group": "Imma", "cell": {"a": 8.093, "b": 11.256, "c": 8.48}, "sites": [["Tl", "4a", 0, 0, 0], ["Tl", "4c", 0.25, 0.25, 0.25], ["U", "4b", 0, 0, 0.5], ["U", "4d", 0.25, 0.25, 0.75], ["O", "4e", 0, 0.25, 0.828], ["O", "8h", 0, 0.0817, 0.3062], ["O", "16j", 0.195, 0.1216, 0.5846]]}}, "notes_on_the_results": {"notes": ["Through its 8 O, Tl1 shares edges with 4 Tl and 6 U, and corners with 2 Tl and 2 U. Through its 8 O, Tl2 shares edges with 6 Tl and 6 U. Through its 6 O, U1 shares edges with 6 Tl, and corners with 2 Tl and 4 U (U–O–U 143°). Through its 6 O, U2 shares edges with 6 Tl, and corners with 6 U (U–O–U 143 to 145°).", "Another structure of this formula, one from Alexandria in space group C2/m, lies 33 meV per atom above the crystal.", "The relaxed crystal is itself among the listed phases, one built by analogy with a form of Ba₂U₂O₇.", "No moments survive from a start with parallel spins.", "The band gap is indirect, from the zone-boundary point k = (0.5, 0, 0.5) to Γ. The least direct gap lies at a point near k = (0.41, 0, 0.47). Here k is in the reciprocal axes of the conventional cell."]}, "run_times": {"relaxation_and_ground_state": ["The learned potential PET-OMat, first guess at the structure, which DFT may not use (22 atoms): 13 s on 4 vCPUs (AMD EPYC).", "r²SCAN single point, 2 runs (22 atoms): 13 s (16 k-points) and 59 s (3×3×3 k-mesh, spin-polarised) on 4 vCPUs (Intel Xeon).", "r²SCAN relaxation, 2 runs (22 atoms): 32 s (5×5×5 k-mesh, 2 steps) and 41 s (3×3×3 k-mesh, 9 steps) on 16 vCPUs (Intel Xeon).", "r²SCAN single point with band energies (22 atoms, 3×3×3 k-mesh, bands at 55 k-points): 22 s on 16 vCPUs (Intel Xeon).", "r²SCAN single point with band energies, 2 runs (22 atoms, 3×3×3 k-mesh, bands at 20 k-points): 24 to 35 s each on 4 vCPUs (Intel Xeon).", "r²SCAN+SOC single point with band energies, 2 runs (22 atoms, 16 k-points): 17 s (bands at 12 k-points) and 22 s (with a search for the band edges over many further k-points) on 16 vCPUs (Intel Xeon).", "Together these used 45 vCPU-minutes."]}}